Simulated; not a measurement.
{"formula": "SrNb2O4", "space_group": "Pbcm", "property": "lattice thermal conductivity", "of": {"temperature_K": 300}, "method": {"name": "the phonons' Boltzmann equation with three-phonon, four-phonon and isotope scattering, and wave-like tunnelling between branches, on forces from r²SCAN", "program": "The DFT code, phono3py 4.13 and FourPhonon 1.3, with our own scripts for the force constants", "known_error": "In our test of r²SCAN near 300 K on 44 crystals that are bonded in three dimensions, it lay typically 13% above single crystals' measured values and 50% above polycrystals', and one in ten was off by a factor of 2."}, "notes": ["The crystal is taken as perfectly ordered, and any mixing of its elements on one kind of site, as in a solid solution, would usually lower the conductivity, and greatly if their masses differ widely.", "The conductivity is a mean over directions, for the perfect lattice as it is at 0 K, whether or not that survives to this temperature.", "The force constants were fitted to the forces in 50 randomly displaced supercells, with Born charges found by perturbation theory with r²SCAN.", "The strongest bonds set the cubic forces' share, which says little of a loosely held atom.", "The carriers' medians are weighted by the heat that each mode carries, and that of the free path needn't be the product of the other two. These medians follow whichever modes still carry the heat, so more scattering can raise them.", "The carriers' speed along a direction is only its part that way, and the figures that name no direction are of the mean.", "Branches are counted from the lowest at each wavevector.", "The phonons' mesh has 189 wavevectors, and a listed mode's share of the heat is that of all its equivalent wavevectors together. The modes nearest Γ also stand for the longer waves that the mesh misses, so their shares, and those of the lowest frequencies, depend on the mesh.", "Tunnelling between branches is in the conductivity, and is left out of the shares of the heat and of the medians.", "The grains' walls are taken to scatter every phonon. The values by axis within one grain have the bulk crystal's tunnelling.", "An element's sites are numbered in the order in which the structure lists them.", "Wavevectors q are in the reciprocal axes of the conventional cell.", "The remaining notes are on the crystal's structure and ground state.", "The gap in r²SCAN is typically 20 to 30% too narrow, by our tests."], "structure": {"cell": {"a": 5.092, "b": 12.537, "c": 5.879}, "sites": [["Sr", "4d", 0.1987, 0.0036, 0.25], ["Nb", "4c", 0.3454, 0.25, 0], ["Nb", "4d", 0.1572, 0.7472, 0.25], ["O", "4d", 0.4876, 0.6461, 0.25], ["O", "4d", 0.4886, 0.8507, 0.25], ["O", "8e", 0.0093, 0.1445, 0.5044]], "relaxed_in": "r²SCAN", "starting_structure": "a calculated one from the Materials Project"}, "values": {"conductivity_W_per_m_K": 21, "conductivity_by_axis_W_per_m_K": {"a": 29, "b": 8.8, "c": 25}, "isotopically_pure_conductivity_W_per_m_K": 21, "conductivity_in_100_nm_grains_W_per_m_K": 14, "conductivity_by_axis_within_one_100_nm_grain_W_per_m_K": {"a": 19, "b": 4.9, "c": 17}, "frequency_below_which_heat_is_carried_in_100_nm_grains_cm-1": {"50%": 172, "90%": 303}, "percent_of_heat_by_the_lowest_three_branches_in_100_nm_grains": 17, "lattice_thermal_diffusivity_mm2_per_s": 8.9, "isochoric_heat_capacity_MJ_per_m3_K": 2.36, "heat_carriers": {"median_free_path_nm": 35, "median_speed_km_per_s": 3.6, "median_lifetime_ps": 11, "percent_of_heat_capacity_that_carries_half_the_heat": 3.8}, "heat_carriers_along_the_best_direction": {"median_speed_km_per_s": 2.9, "median_lifetime_ps": 10, "percent_of_heat_capacity_that_carries_half_the_heat": 2.6}, "heat_carriers_along_the_worst_direction": {"median_speed_km_per_s": 2.9, "median_lifetime_ps": 18, "percent_of_heat_capacity_that_carries_half_the_heat": 0.33}, "frequency_below_which_heat_is_carried_cm-1": {"50%": 146, "90%": 289}, "percent_of_heat_by_frequency_cm-1": {"0 to 50": 10, "50 to 100": 28, "100 to 150": 14, "150 to 200": 15, "200 to 250": 12, "250 to 300": 13, "300 to 350": 6, "over 350": 2}, "percent_of_heat_by_branch": {"1": 8, "2": 11, "3": 8, "4": 6, "5": 7, "6": 3, "7 to 84": 56}, "modes_that_carry_the_most_heat": [{"branch": 3, "at": "q = (1/9, 0, 0)", "equivalent_wavevectors": 2, "frequency_cm-1": 54, "speed_km_per_s": 7.1, "lifetime_ps": 61, "percent_of_heat": 2.7}, {"branch": 3, "at": "q = (1/9, 1/3, 0)", "equivalent_wavevectors": 4, "frequency_cm-1": 52, "speed_km_per_s": 4.4, "lifetime_ps": 50, "percent_of_heat": 1.8}, {"branch": 2, "at": "q = (0, 0, 1/7)", "equivalent_wavevectors": 2, "frequency_cm-1": 36, "speed_km_per_s": 4.3, "lifetime_ps": 93, "percent_of_heat": 1.8}, {"branch": 5, "at": "q = (0, 1/3, 0)", "equivalent_wavevectors": 2, "frequency_cm-1": 60, "speed_km_per_s": 6.6, "lifetime_ps": 32, "percent_of_heat": 1.7}, {"branch": 2, "at": "q = (1/9, 0, 0)", "equivalent_wavevectors": 2, "frequency_cm-1": 32, "speed_km_per_s": 4.3, "lifetime_ps": 100, "percent_of_heat": 1.7}, {"branch": 2, "at": "q = (1/9, 1/3, 1/7)", "equivalent_wavevectors": 8, "frequency_cm-1": 60, "speed_km_per_s": 4.3, "lifetime_ps": 26, "percent_of_heat": 1.6}, {"branch": 4, "at": "q = (1/9, 0, 1/7)", "equivalent_wavevectors": 4, "frequency_cm-1": 78, "speed_km_per_s": 5.7, "lifetime_ps": 26, "percent_of_heat": 1.4}, {"branch": 5, "at": "q = (1/9, 1/3, 1/7)", "equivalent_wavevectors": 8, "frequency_cm-1": 86, "speed_km_per_s": 5.2, "lifetime_ps": 16, "percent_of_heat": 1.4}], "heat_capacity_weighted_anharmonic_linewidth_percent_of_frequency": 0.48, "cubic_forces_at_classical_thermal_displacements_percent_of_harmonic": 11, "four_phonon_percent_of_heat_carrying_phonons_scattering": 3, "tunnelling_percent_of_conductivity": 1}, "ground_state": {"method": "r²SCAN", "program": "dft", "energy_above_hull_meV_per_atom": 0, "magnetic_order": "none"}, "notes_on_the_results": {"notes": ["The conductivity would be 3% higher without four-phonon scattering, and 2% lower in the relaxation-time approximation.", "Our own correction for the longest sound waves, which phono3py's mesh samples poorly, gives 9% of the conductivity.", "By the fitted force constants, the lowest optical mode at Γ is 44 cm⁻¹, moving the atoms mostly along c, with 76% of its kinetic energy on Nb (40% on Nb1 and 36% on Nb2) and 24% on O; and the lowest mode of the waves that double the cell, at q = (0, 1/2, 0), is 28 cm⁻¹, moving the atoms mostly along c, with 61% of its kinetic energy on Nb (31% on Nb1 and 30% on Nb2), 20% on O and 18% on Sr. Under 40 cm⁻¹ the fit can be off by tens of cm⁻¹, and can hide a weak instability.", "A separate calculation of its harmonic spectrum, by frozen waves, found no imaginary mode at its own wavevectors."]}, "run_times": {"this_property": ["Drawing of randomly displaced supercells: 3 s on 4 vCPUs (AMD EPYC).", "r²SCAN single point, 54 runs: from 19 s (84 atoms, 8 k-points) to 2.0 min (140 atoms, 16 k-points) on 16 vCPUs (AMD EPYC), summing to 40 min.", "r²SCAN DFPT permittivity and Born charges with their ground state (28 atoms, 48 k-points, further k-points of its own for the field's response): 58 s on 16 vCPUs (AMD EPYC).", "phono3py and FourPhonon, phonon Boltzmann transport with three-phonon scattering and randomly sampled four-phonon processes, after a fit of force constants to given forces (28 atoms, 189 three-phonon q-points): 5.8 min on 16 vCPUs (AMD EPYC).", "Together these used 13 vCPU-hours."]}}